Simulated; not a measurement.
{"material": "amorphous SiO₂/largely crystalline HfO₂ with an oxide layer of 75% Zr and 25% Ca", "family": "dipole layers between amorphous silica and largely crystalline hafnia", "design": {"dopant": "Zr", "codopant": "Ca", "share": 25}, "added_cations_1e14_per_cm2": {"Ca": 1.81, "Zr": 5.44}, "method": "Learned potentials made this structure. NEP89 quenched the two films, and PET-MAD relaxed them, and then, with every mass set to 25 u, melted the middle of the stack at 5000 K, held it at 3200 K for 4.5 ps, cooled it to 1400 K in 9 ps and then to 100 K, and relaxed it. r²SCAN at 500 eV (PAW, Γ point, dipole correction) then relaxed it for up to 12 steps, towards 0.12 eV/Å. Atoms tagged 0 stayed where the potentials put them, and those tagged 2 moved as one body. The undoped stacks' and crystalline oxides' values were calculated beforehand in the DFT code, with the same PAW files. A threshold shift is the vacuum step of a blank, which is the same stack with a layer of HfO₂, less this stack's.", "check_against_measurements": "This method missed its check: for six elements, differences between mean shifts were 0.32 V off, where 0.25 was allowed and predicting no change gives 0.44. That supports a large change's direction, and not its size. The other quantities are unchecked. No measured shift was compared for Ca. No measured shift was compared for Zr.", "limits": "There is no silicon channel, gate metal or fixed charge, and the layer was put at the interface by hand. The potentials have no explicit long-range electrostatics. PET-MAD's energies favour large dipoles more than r²SCAN's do, so it probably exaggerates differences between layers. The slab's free faces can set its gap. The melt's height is fixed by an assumed volume for each oxide, which the added thickness mostly repeats.", "note": "This is one small glass. Its step scatters from glass to glass by 0.6 to 1.2 V, depending on the layer, so only the mean of many is a prediction. A state's shares are as the DFT code divides it among the atoms, and another division would give other shares.", "zero_of_the_shifts": "The blank only adds HfO₂ to HfO₂, which should shift nothing, yet its vacuum step lies 0.26 ± 0.05 V from that of the stack with no layer, for an unknown cause. So the zero of these shifts is unsure by about that much, and those from the blank were mostly more negative than the measured ones.", "threshold_shift_of_all_cells_V": {"mean": -0.308, "standard_error": 0.065, "cells": 126, "mean_from_the_stack_with_no_layer": -0.053}, "r2SCAN": {"vacuum_step_hafnia_less_silica_eV": -1.012, "slab_gap_eV": 4.565, "highest_filled_state_shares": {"O": 0.95, "Si": 0.0, "Hf": 0.04, "Zr": 0.01, "Ca": 0.0}, "lowest_empty_state_shares": {"O": 0.39, "Si": 0.0, "Hf": 0.6, "Zr": 0.01, "Ca": 0.0}, "threshold_shift_V": -0.606, "largest_force_left_eV_per_angstrom": 0.115, "dopants": {"Ca": {"effective_coordination_number": 5.5, "oxygen_bond_angstrom": 2.406, "share_of_its_oxygens_on_Si": 0.42, "share_of_its_oxygens_on_Hf": 0.33}, "Zr": {"effective_coordination_number": 5.03, "oxygen_bond_angstrom": 2.067, "share_of_its_oxygens_on_Si": 0.32, "share_of_its_oxygens_on_Hf": 0.52}}, "Si_O_Si_bridges": 43, "oxygens_on_one_Si": 9, "O_O_bonds": 0}, "structure_from_the_learned_potentials": {"cell_angstrom": [10.5, 10.5, 29.0], "elements": "O O O O Si O Si O O O O O Si O O Si Si Si O Si Si O O O Si O Si O O Si O O O Si O O O O O Si Si O O Si O O O O O Si Si O O O O O O Si Si O Si O O O Si Si O O Si O O Si O O Hf Hf O O O O O O O O O Hf Hf O Hf O Hf Hf Hf Hf O O Hf O Hf O O O O O O O O Hf Hf O Hf Hf Hf O O O Hf O O O O O O Hf O Hf O O O O O O Hf Hf O O O Hf O O O O Hf Hf O Zr Zr O Zr Zr O O O Zr O O O Ca O Zr Ca O O O O O", "tags": "1011000011011110101110010000111011011111000100010111010000001110010100101121121211222112121112222122121112122222112222212112111112122121111222121111111111111111111111", "positions_angstrom": [[3.784, 7.916, 10.654], [8.443, 6.073, 7.773], [6.26, 4.374, 12.004], [4.974, 10.05, 11.624], [9.724, 2.888, 8.254], [2.887, 0.908, 7.959], [4.263, 3.494, 6.927], [10.034, 6.24, 5.763], [0.828, 8.466, 10.096], [0.478, 10.167, 13.991], [4.219, 4.968, 6.26], [9.843, 6.439, 10.192], [3.506, 1.824, 9.176], [4.94, 5.662, 10.177], [3.108, 6.075, 13.611], [7.697, 0.242, 5.784], [2.676, 2.748, 12.024], [8.454, 5.959, 6.14], [6.397, 1.69, 11.493], [1.675, 5.548, 13.128], [6.382, 5.574, 10.942], [3.634, 6.554, 8.121], [2.22, 6.694, 5.957], [1.909, 4.154, 12.259], [1.938, 1.7, 6.872], [7.77, 4.581, 5.55], [6.352, 8.117, 6.044], [4.83, 7.526, 5.899], [0.635, 5.398, 14.328], [5.816, 0.443, 10.613], [10.029, 10.469, 10.836], [3.028, 2.708, 6.171], [8.906, 8.77, 8.886], [8.946, 5.53, 9.204], [8.655, 2.882, 7.067], [9.165, 2.088, 9.586], [7.574, 5.115, 9.938], [3.791, 1.892, 16.507], [2.61, 2.192, 10.476], [9.33, 1.339, 11.004], [7.491, 9.409, 8.427], [9.236, 10.458, 5.34], [0.541, 7.594, 7.858], [1.958, 0.1, 13.469], [6.641, 9.567, 5.312], [3.904, 3.24, 8.519], [10.012, 4.357, 8.889], [6.895, 10.028, 9.821], [6.643, 8.289, 7.626], [3.666, 6.557, 9.739], [5.841, 2.905, 12.486], [4.735, 8.217, 13.292], [7.672, 0.173, 7.418], [2.753, 10.462, 14.87], [0.144, 10.117, 7.625], [0.609, 8.67, 5.457], [5.844, 3.1, 6.756], [0.024, 8.908, 8.706], [0.727, 7.261, 6.258], [7.322, 1.73, 5.232], [0.878, 6.86, 10.526], [8.889, 1.854, 12.413], [2.142, 6.016, 9.992], [1.306, 0.767, 5.7], [0.179, 10.134, 5.995], [3.98, 8.836, 11.996], [0.671, 2.4, 7.673], [4.225, 2.809, 12.49], [3.73, 6.478, 6.524], [7.495, 7.1, 5.498], [4.852, 1.037, 9.495], [7.357, 3.101, 6.138], [7.693, 5.286, 19.853], [2.24, 1.624, 19.521], [7.447, 7.079, 23.34], [0.958, 3.343, 19.64], [10.382, 6.943, 17.98], [8.595, 1.829, 23.768], [5.224, 3.645, 18.106], [8.921, 3.58, 21.955], [6.083, 0.22, 14.996], [10.196, 8.816, 19.936], [3.344, 5.325, 23.765], [0.947, 3.576, 21.762], [0.908, 8.828, 23.721], [1.053, 0.005, 19.519], [8.807, 1.793, 17.857], [8.596, 8.827, 23.768], [6.553, 3.581, 19.636], [6.196, 3.581, 21.755], [3.718, 8.67, 18.498], [3.847, 2.154, 18.419], [1.003, 7.178, 19.623], [7.447, 3.579, 23.341], [3.35, 8.832, 23.764], [6.154, 8.83, 23.709], [4.786, 8.831, 22.235], [7.715, 3.647, 17.841], [10.038, 8.829, 22.246], [3.35, 1.829, 23.764], [6.168, 6.68, 14.828], [3.666, 3.579, 21.947], [1.436, 7.796, 15.563], [1.941, 1.595, 12.883], [2.246, 8.863, 19.959], [3.671, 7.08, 21.955], [4.811, 0.088, 18.139], [4.786, 1.831, 22.234], [7.45, 0.078, 23.341], [0.906, 1.83, 23.723], [10.038, 1.83, 22.247], [2.2, 3.578, 23.345], [6.38, 0.078, 19.582], [10.287, 1.717, 20.128], [8.919, 7.082, 21.95], [6.15, 5.33, 23.712], [2.2, 7.079, 23.346], [6.197, 7.078, 21.753], [0.949, 7.082, 21.761], [5.082, 5.32, 20.099], [3.67, 0.082, 21.948], [7.854, 7.08, 18.113], [5.081, 1.868, 20.088], [2.205, 0.078, 23.346], [2.627, 6.815, 18.519], [6.531, 7.083, 19.683], [9.554, 8.734, 16.2], [2.664, 3.948, 18.7], [8.906, 7.275, 13.817], [0.902, 5.333, 23.713], [5.159, 7.142, 18.248], [8.592, 5.332, 23.764], [4.784, 5.328, 22.237], [4.058, 5.39, 18.232], [6.154, 1.832, 23.708], [5.002, 8.88, 20.113], [0.068, 5.29, 20.026], [9.045, 5.279, 18.237], [7.579, 1.807, 19.606], [8.923, 0.079, 21.955], [0.948, 0.078, 21.766], [6.198, 0.078, 21.755], [4.454, 0.104, 16.003], [10.034, 5.332, 22.24], [7.869, 9.7, 13.219], [4.159, 6.997, 15.046], [7.0, 7.866, 13.427], [8.829, 5.419, 16.232], [0.918, 9.579, 16.04], [7.738, 1.039, 14.182], [2.537, 9.506, 12.397], [2.166, 9.903, 17.689], [6.519, 2.739, 13.946], [8.869, 8.843, 18.201], [7.639, 10.47, 17.915], [6.788, 6.956, 11.664], [7.514, 8.883, 19.879], [6.621, 4.524, 15.818], [0.989, 6.752, 12.146], [10.05, 6.737, 15.384], [9.964, 8.882, 12.42], [10.258, 0.177, 17.906], [4.3, 5.409, 16.261], [10.218, 3.434, 18.097], [4.124, 8.597, 16.36], [8.6, 1.628, 15.86]]}, "structure_after_r2SCAN": {"cell_angstrom": [10.5, 10.5, 29.0], "elements": "O O O O Si O Si O O O O O Si O O Si Si Si O Si Si O O O Si O Si O O Si O O O Si O O O O O Si Si O O Si O O O O O Si Si O O O O O O Si Si O Si O O O Si Si O O Si O O Si O O Hf Hf O O O O O O O O O Hf Hf O Hf O Hf Hf Hf Hf O O Hf O Hf O O O O O O O O Hf Hf O Hf Hf Hf O O O Hf O O O O O O Hf O Hf O O O O O O Hf Hf O O O Hf O O O O Hf Hf O Zr Zr O Zr Zr O O O Zr O O O Ca O Zr Ca O O O O O", "tags": "1011000011011110101110010000111011011111000100010111010000001110010100101121121211222112121112222122121112122222112222212112111112122121111222121111111111111111111111", "positions_angstrom": [[3.732, 7.714, 10.604], [8.443, 6.073, 7.773], [6.236, 4.178, 11.936], [4.828, 9.912, 11.453], [9.724, 2.888, 8.254], [2.887, 0.908, 7.959], [4.263, 3.494, 6.927], [10.034, 6.24, 5.763], [0.823, 8.342, 10.075], [0.354, 9.938, 13.783], [4.219, 4.968, 6.26], [9.747, 6.412, 10.188], [3.568, 1.788, 9.141], [4.84, 5.417, 10.129], [3.086, 5.775, 13.353], [7.697, 0.242, 5.784], [2.642, 2.549, 11.98], [8.454, 5.959, 6.14], [6.344, 1.486, 11.578], [1.615, 5.299, 12.949], [6.299, 5.372, 10.855], [3.634, 6.554, 8.121], [2.22, 6.694, 5.957], [1.806, 3.921, 12.062], [1.938, 1.7, 6.872], [7.77, 4.581, 5.55], [6.352, 8.117, 6.044], [4.83, 7.526, 5.899], [0.585, 5.043, 14.133], [5.776, 0.336, 10.581], [10.135, 10.368, 10.598], [3.028, 2.708, 6.171], [8.902, 8.738, 8.843], [8.888, 5.478, 9.194], [8.655, 2.882, 7.067], [9.162, 2.06, 9.55], [7.51, 4.958, 9.848], [3.764, 1.436, 16.208], [2.66, 2.004, 10.444], [9.388, 1.197, 10.879], [7.491, 9.409, 8.427], [9.236, 10.458, 5.34], [0.541, 7.594, 7.858], [1.849, -0.133, 13.322], [6.641, 9.567, 5.312], [3.904, 3.24, 8.519], [10.012, 4.357, 8.889], [6.917, 9.968, 9.839], [6.643, 8.289, 7.626], [3.604, 6.373, 9.709], [5.781, 2.745, 12.489], [4.668, 8.053, 13.183], [7.672, 0.173, 7.418], [2.627, 10.098, 14.708], [0.144, 10.117, 7.625], [0.609, 8.67, 5.457], [5.844, 3.1, 6.756], [0.024, 8.908, 8.706], [0.727, 7.261, 6.258], [7.322, 1.73, 5.232], [0.834, 6.728, 10.438], [8.911, 1.616, 12.3], [2.062, 5.844, 9.878], [1.306, 0.767, 5.7], [0.179, 10.134, 5.995], [3.903, 8.671, 11.9], [0.671, 2.4, 7.673], [4.166, 2.68, 12.514], [3.73, 6.478, 6.524], [7.495, 7.1, 5.498], [4.965, 1.063, 9.413], [7.357, 3.101, 6.138], [7.658, 4.78, 19.542], [2.188, 1.121, 19.209], [7.406, 6.544, 23.006], [0.926, 2.829, 19.315], [10.331, 6.466, 17.637], [8.554, 1.294, 23.434], [5.185, 3.153, 17.779], [8.88, 3.045, 21.621], [6.05, -0.154, 14.714], [10.152, 8.297, 19.621], [3.304, 4.79, 23.432], [0.906, 3.041, 21.428], [0.867, 8.293, 23.387], [1.022, -0.512, 19.213], [8.79, 1.301, 17.634], [8.555, 8.292, 23.434], [6.506, 3.086, 19.319], [6.155, 3.046, 21.421], [3.662, 8.162, 18.194], [3.803, 1.664, 18.117], [0.955, 6.668, 19.29], [7.406, 3.044, 23.008], [3.31, 8.297, 23.43], [6.114, 8.295, 23.375], [4.746, 8.296, 21.901], [7.695, 3.145, 17.556], [9.998, 8.294, 21.912], [3.309, 1.294, 23.43], [6.159, 6.363, 14.604], [3.626, 3.044, 21.613], [1.297, 7.468, 15.286], [1.898, 1.393, 12.824], [2.201, 8.334, 19.66], [3.63, 6.545, 21.621], [4.762, -0.398, 17.824], [4.745, 1.296, 21.9], [7.409, -0.457, 23.007], [0.865, 1.296, 23.389], [9.997, 1.295, 21.913], [2.159, 3.043, 23.011], [6.328, -0.427, 19.263], [10.221, 1.202, 19.769], [8.878, 6.547, 21.616], [6.109, 4.795, 23.378], [2.159, 6.544, 23.012], [6.156, 6.543, 21.419], [0.908, 6.547, 21.427], [5.031, 4.804, 19.764], [3.629, -0.453, 21.614], [7.798, 6.564, 17.792], [5.033, 1.358, 19.765], [2.164, -0.456, 23.012], [2.575, 6.304, 18.197], [6.478, 6.565, 19.352], [9.413, 8.324, 15.921], [2.621, 3.441, 18.387], [8.841, 6.99, 13.562], [0.862, 4.798, 23.379], [5.109, 6.629, 17.912], [8.552, 4.797, 23.43], [4.743, 4.794, 21.903], [4.0, 4.88, 17.897], [6.113, 1.297, 23.374], [4.959, 8.36, 19.78], [0.03, 4.777, 19.683], [9.02, 4.763, 17.928], [7.524, 1.307, 19.326], [8.882, -0.456, 21.621], [0.908, -0.457, 21.432], [6.157, -0.457, 21.421], [4.411, -0.341, 15.713], [9.993, 4.797, 21.906], [7.863, 9.464, 12.94], [4.171, 6.6, 14.803], [6.973, 7.653, 13.274], [8.797, 4.955, 15.937], [0.787, 9.238, 15.804], [7.702, 0.75, 13.962], [2.442, 9.314, 12.232], [2.114, 9.43, 17.422], [6.502, 2.534, 13.916], [8.8, 8.336, 17.916], [7.594, 9.983, 17.63], [6.673, 6.788, 11.514], [7.459, 8.366, 19.564], [6.61, 4.181, 15.595], [0.956, 6.56, 12.048], [9.963, 6.373, 15.144], [9.895, 8.66, 12.183], [10.217, -0.332, 17.607], [4.264, 4.951, 15.936], [10.202, 2.932, 17.769], [4.058, 8.165, 16.091], [8.628, 1.139, 15.627]]}, "run_times": ["melt and quench of 2 cells with the learned potential PET-MAD, 64 runs (166 atoms): 1,982 to 6,646 s each on 4 vCPUs (AMD EPYC, Intel Xeon).", "r²SCAN relaxation, 126 runs (166 atoms): 110 to 870 s each on 16 vCPUs (AMD EPYC, Intel Xeon).", "HSE06 single point, 4 runs (166 atoms): 451 to 991 s each on 16 vCPUs (AMD EPYC, Intel Xeon)."]}